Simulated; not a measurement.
{"formula": "LiCuCl4", "space_group": "P2_1/c", "property": "Bader charges", "method": {"name": "r²SCAN+rVV10, with Bader's analysis of the density", "program": "our DFT code", "known_error": "In our tests on over 100 crystals, our DFT code's and VASP's mean charges of an element differed by 0.01 e in the median, and by about 0.3 e at most, in perchlorates, where our DFT code's match a calculation with all the electrons."}, "notes": ["A Bader charge is not an oxidation state: in a salt it's usually smaller, and in an alloy it also counts how the atoms share the space.", "Our own script averages the atoms' charges, and gives any maximum of the density on a bond between two like atoms of a non-metal or metalloid to those atoms."], "caution": "The crystal's structure or ground state is in some doubt; see the notes after the results.", "structure": {"cell": {"a": 6.018, "b": 3.692, "c": 12.315, "beta": 117.05}, "sites": [["Li", "2a", 0, 0, 0], ["Cu", "2d", 0.5, 0, 0.5], ["Cl", "4e", 0.2114, 0.1442, 0.8693], ["Cl", "4e", 0.3083, 0.4991, 0.1131]], "relaxed_in": "r²SCAN+rVV10", "starting_structure": "a calculated one from the Alexandria database"}, "values": {"mean_charges_e": {"Li": 0.91, "Cu": 1.03, "Cl": -0.48}, "mean_basin_volumes_Å3": {"Li": 3.6, "Cu": 10.3, "Cl": 27.0}}, "ground_state": {"method": "r²SCAN+rVV10", "program": "our DFT code", "energy_above_hull_meV_per_atom": 43, "magnetic_order": "none"}, "notes_on_the_results": {"notes": ["The remaining notes are on the crystal's structure and ground state.", "At its size, the gap in r²SCAN+rVV10 is typically 20 to 40% too narrow, by our tests, and can be under half the real one."]}, "run_times": {"this_property": ["Our DFT code, r²SCAN+rVV10 single point with Bader charges (12 atoms, 160 k-points): 9 s on 16 vCPUs (Intel Xeon)."]}}